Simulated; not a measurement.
{"series": "on Si(100)-(2×1), with one NH₂ and one H on each dimer, and every NH₂ on the same side of the row: MCl₄ binds at N–H and loses Cl as HCl", "what_changes": "the central atom M", "about": "These values are gathered from the members' own records, and the series may have further members that aren't given here. A pair of members is compared in the methods that have both. The methods disagree on it if two put it in opposite orders, each by more than any stated margin, and it's otherwise too close to tell if one is within that margin. Signs are counted likewise. A percentage is null where the mean size is within the margin. Agreement between methods doesn't show that they're right.", "quantities": [{"quantity": "the barrier from the lowest earlier minimum on the surface to the saddle, in eV", "methods_and_checks": ["Plane-wave PAW DFT on slabs in VASP 6.6.1, with no zero-point terms. A learned potential proposed the structures, r²SCAN+rVV10 converged them, and any other method is a single point on those. This sort of step missed our check against measurements. Against 4 measured apparent activation energies, of silanes with silica's OH and of water with Al–CH₃, with zero-point terms added, r²SCAN+rVV10 was off by 0.27 eV on average (31% of their mean size), and too low in 2. On the same structures the error was 0.26 eV (30%) in HSE06-D3(BJ), 0.28 eV (33%) in rev-vdW-DF2, 0.48 eV (56%) in RPBE. Of 5 differences over 0.3 eV between those cases, r²SCAN+rVV10 had the right sign in 3, and was off by 0.45 eV (55%) on average. One reference was measured in supercritical CO₂, and one is our slope through two measured rates. No barrier of a metal precursor, or on a nitride, was checked. As a rough test of energies, one molecule's ligand exchanges in r²SCAN+rVV10 released this share of a whole cycle's measured heat, which includes the film's condensation: 72% for Al₂O₃. These checks, and any counts of repeated searches, are from calculations in our DFT code, another code. On our DFT code's structures for 81 cases, VASP's barriers and energies differed from that code's by a mean 0.016 eV in r²SCAN+rVV10 (1.4% of their mean size), by 0.009 eV or less in HSE06-D3(BJ) and RPBE (under 1%), and by 0.031 eV in rev-vdW-DF2 (3%). In the 38 quickest of 64 cases that were repeated whole, r²SCAN+rVV10's values differed by a median 0.013 eV (1%). But three of those searches ended with another path or site, and had values up to fourfold, or 1.5 eV, apart. RPBE has no dispersion term, so can put a state that dispersion binds, as it does a large adsorbed molecule, far too high. The methods' agreement is therefore also counted without it. A value “on a cluster” is a hybrid's on the slab, corrected to the named method on a cluster that is cut from it, and so isn't independent of that hybrid's."], "agreement": {"margin": 0.03, "all methods but CCSD(T) on a cluster and RPBE and ωB97M-V on a cluster": {"on_each_pair's_order": {"agree": 1, "disagree": 0}}, "all methods": {"on_each_pair's_order": {"agree": 0, "disagree": 1}}, "HSE06-D3(BJ) against r²SCAN+rVV10": {"on_each_pair's_order": {"agree": 1, "disagree": 0}, "mean_difference": 0.0, "mean_absolute_difference_as_percent_of_the_mean_size": 2.9}, "rev-vdW-DF2 against r²SCAN+rVV10": {"on_each_pair's_order": {"agree": 1, "disagree": 0}, "mean_difference": -0.085, "mean_absolute_difference_as_percent_of_the_mean_size": 12.5}, "RPBE against r²SCAN+rVV10": {"on_each_pair's_order": {"agree": 0, "disagree": 1}, "mean_difference": 0.24, "mean_absolute_difference_as_percent_of_the_mean_size": 97.1}, "ωB97M-V on a cluster against r²SCAN+rVV10": {"on_each_pair's_order": {"agree": 1, "disagree": 0}, "mean_difference": 0.1, "mean_absolute_difference_as_percent_of_the_mean_size": 14.7}}}, {"quantity": "the largest rise on the whole way from the reactants to the products, any desorption included, in eV", "methods_and_checks": ["Plane-wave PAW DFT on slabs in VASP 6.6.1, with no zero-point terms. A learned potential proposed the structures, r²SCAN+rVV10 converged them, and any other method is a single point on those. This sort of step missed our check against measurements. Against 4 measured apparent activation energies, of silanes with silica's OH and of water with Al–CH₃, with zero-point terms added, r²SCAN+rVV10 was off by 0.27 eV on average (31% of their mean size), and too low in 2. On the same structures the error was 0.26 eV (30%) in HSE06-D3(BJ), 0.28 eV (33%) in rev-vdW-DF2, 0.48 eV (56%) in RPBE. Of 5 differences over 0.3 eV between those cases, r²SCAN+rVV10 had the right sign in 3, and was off by 0.45 eV (55%) on average. One reference was measured in supercritical CO₂, and one is our slope through two measured rates. No barrier of a metal precursor, or on a nitride, was checked. As a rough test of energies, one molecule's ligand exchanges in r²SCAN+rVV10 released this share of a whole cycle's measured heat, which includes the film's condensation: 72% for Al₂O₃. These checks, and any counts of repeated searches, are from calculations in our DFT code, another code. On our DFT code's structures for 81 cases, VASP's barriers and energies differed from that code's by a mean 0.016 eV in r²SCAN+rVV10 (1.4% of their mean size), by 0.009 eV or less in HSE06-D3(BJ) and RPBE (under 1%), and by 0.031 eV in rev-vdW-DF2 (3%). In the 38 quickest of 64 cases that were repeated whole, r²SCAN+rVV10's values differed by a median 0.013 eV (1%). But three of those searches ended with another path or site, and had values up to fourfold, or 1.5 eV, apart. RPBE has no dispersion term, so can put a state that dispersion binds, as it does a large adsorbed molecule, far too high. The methods' agreement is therefore also counted without it. A value “on a cluster” is a hybrid's on the slab, corrected to the named method on a cluster that is cut from it, and so isn't independent of that hybrid's."], "agreement": {"margin": 0.03, "all methods but CCSD(T) on a cluster and RPBE and ωB97M-V on a cluster": {"on_each_pair's_order": {"agree": 1, "disagree": 0}}, "all methods": {"on_each_pair's_order": {"agree": 0, "disagree": 1}}, "HSE06-D3(BJ) against r²SCAN+rVV10": {"on_each_pair's_order": {"agree": 1, "disagree": 0}, "mean_difference": -0.015, "mean_absolute_difference_as_percent_of_the_mean_size": 2.4}, "rev-vdW-DF2 against r²SCAN+rVV10": {"on_each_pair's_order": {"agree": 1, "disagree": 0}, "mean_difference": -0.075, "mean_absolute_difference_as_percent_of_the_mean_size": 7.2}, "RPBE against r²SCAN+rVV10": {"on_each_pair's_order": {"agree": 0, "disagree": 1}, "mean_difference": 0.095, "mean_absolute_difference_as_percent_of_the_mean_size": 94.2}, "ωB97M-V on a cluster against r²SCAN+rVV10": {"on_each_pair's_order": {"agree": 1, "disagree": 0}, "mean_difference": 0.005, "mean_absolute_difference_as_percent_of_the_mean_size": 2.4}}}, {"quantity": "the saddle's energy from the gas, in eV", "methods_and_checks": ["Plane-wave PAW DFT on slabs in VASP 6.6.1, with no zero-point terms. A learned potential proposed the structures, r²SCAN+rVV10 converged them, and any other method is a single point on those. This sort of step missed our check against measurements. Against 4 measured apparent activation energies, of silanes with silica's OH and of water with Al–CH₃, with zero-point terms added, r²SCAN+rVV10 was off by 0.27 eV on average (31% of their mean size), and too low in 2. On the same structures the error was 0.26 eV (30%) in HSE06-D3(BJ), 0.28 eV (33%) in rev-vdW-DF2, 0.48 eV (56%) in RPBE. Of 5 differences over 0.3 eV between those cases, r²SCAN+rVV10 had the right sign in 3, and was off by 0.45 eV (55%) on average. One reference was measured in supercritical CO₂, and one is our slope through two measured rates. No barrier of a metal precursor, or on a nitride, was checked. As a rough test of energies, one molecule's ligand exchanges in r²SCAN+rVV10 released this share of a whole cycle's measured heat, which includes the film's condensation: 72% for Al₂O₃. These checks, and any counts of repeated searches, are from calculations in our DFT code, another code. On our DFT code's structures for 81 cases, VASP's barriers and energies differed from that code's by a mean 0.016 eV in r²SCAN+rVV10 (1.4% of their mean size), by 0.009 eV or less in HSE06-D3(BJ) and RPBE (under 1%), and by 0.031 eV in rev-vdW-DF2 (3%). In the 38 quickest of 64 cases that were repeated whole, r²SCAN+rVV10's values differed by a median 0.013 eV (1%). But three of those searches ended with another path or site, and had values up to fourfold, or 1.5 eV, apart. RPBE has no dispersion term, so can put a state that dispersion binds, as it does a large adsorbed molecule, far too high. The methods' agreement is therefore also counted without it. A value “on a cluster” is a hybrid's on the slab, corrected to the named method on a cluster that is cut from it, and so isn't independent of that hybrid's."], "agreement": {"margin": 0.03, "all methods but CCSD(T) on a cluster and RPBE and ωB97M-V on a cluster": {"on_each_pair's_order": {"agree": 1, "disagree": 0}}, "all methods": {"on_each_pair's_order": {"agree": 1, "disagree": 0}}, "HSE06-D3(BJ) against r²SCAN+rVV10": {"on_each_pair's_order": {"agree": 1, "disagree": 0}, "mean_difference": -0.155, "mean_absolute_difference_as_percent_of_the_mean_size": 39.2}, "rev-vdW-DF2 against r²SCAN+rVV10": {"on_each_pair's_order": {"agree": 1, "disagree": 0}, "mean_difference": -0.015, "mean_absolute_difference_as_percent_of_the_mean_size": 3.8}, "RPBE against r²SCAN+rVV10": {"on_each_pair's_order": {"agree": 1, "disagree": 0}, "mean_difference": 1.29, "mean_absolute_difference_as_percent_of_the_mean_size": 325.3}, "ωB97M-V on a cluster against r²SCAN+rVV10": {"on_each_pair's_order": {"agree": 1, "disagree": 0}, "mean_difference": -0.095, "mean_absolute_difference_as_percent_of_the_mean_size": 24.1}}}, {"quantity": "the adsorption energy, in eV"}, {"quantity": "the reaction energy, in eV", "methods_and_checks": ["Plane-wave PAW DFT on slabs in VASP 6.6.1, with no zero-point terms. A learned potential proposed the structures, r²SCAN+rVV10 converged them, and any other method is a single point on those. This sort of step missed our check against measurements. Against 4 measured apparent activation energies, of silanes with silica's OH and of water with Al–CH₃, with zero-point terms added, r²SCAN+rVV10 was off by 0.27 eV on average (31% of their mean size), and too low in 2. On the same structures the error was 0.26 eV (30%) in HSE06-D3(BJ), 0.28 eV (33%) in rev-vdW-DF2, 0.48 eV (56%) in RPBE. Of 5 differences over 0.3 eV between those cases, r²SCAN+rVV10 had the right sign in 3, and was off by 0.45 eV (55%) on average. One reference was measured in supercritical CO₂, and one is our slope through two measured rates. No barrier of a metal precursor, or on a nitride, was checked. As a rough test of energies, one molecule's ligand exchanges in r²SCAN+rVV10 released this share of a whole cycle's measured heat, which includes the film's condensation: 72% for Al₂O₃. These checks, and any counts of repeated searches, are from calculations in our DFT code, another code. On our DFT code's structures for 81 cases, VASP's barriers and energies differed from that code's by a mean 0.016 eV in r²SCAN+rVV10 (1.4% of their mean size), by 0.009 eV or less in HSE06-D3(BJ) and RPBE (under 1%), and by 0.031 eV in rev-vdW-DF2 (3%). In the 38 quickest of 64 cases that were repeated whole, r²SCAN+rVV10's values differed by a median 0.013 eV (1%). But three of those searches ended with another path or site, and had values up to fourfold, or 1.5 eV, apart. RPBE has no dispersion term, so can put a state that dispersion binds, as it does a large adsorbed molecule, far too high. The methods' agreement is therefore also counted without it. A value “on a cluster” is a hybrid's on the slab, corrected to the named method on a cluster that is cut from it, and so isn't independent of that hybrid's."], "agreement": {"margin": 0.03, "all methods but CCSD(T) on a cluster and RPBE and ωB97M-V on a cluster": {"on_each_pair's_order": {"agree": 0, "disagree": 0, "too_close_to_tell": 1}}, "all methods": {"on_each_pair's_order": {"agree": 0, "disagree": 0, "too_close_to_tell": 1}}, "HSE06-D3(BJ) against r²SCAN+rVV10": {"on_each_pair's_order": {"agree": 0, "disagree": 0, "too_close_to_tell": 1}, "mean_difference": -0.185, "mean_absolute_difference_as_percent_of_the_mean_size": 168.2}, "rev-vdW-DF2 against r²SCAN+rVV10": {"on_each_pair's_order": {"agree": 1, "disagree": 0}, "mean_difference": -0.005, "mean_absolute_difference_as_percent_of_the_mean_size": 13.6}, "RPBE against r²SCAN+rVV10": {"on_each_pair's_order": {"agree": 1, "disagree": 0}, "mean_difference": 0.825, "mean_absolute_difference_as_percent_of_the_mean_size": 750.0}}}]}